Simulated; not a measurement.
{"series": "decomposition of an adsorbed fragment, as the crystal changes (reaction: AsH₂* → AsH* + H*; face: (001)-2×1; cover of the other sites: none; site: the two atoms of one dimer; other atom's group: H)", "what_changes": "the crystal", "about": "These values are gathered from the members' own records, and the series may have further members that aren't given here. A pair of members is compared in the methods that have both. The methods disagree on it if two put it in opposite orders, each by more than any stated margin, and it's otherwise too close to tell if one is within that margin. Signs are counted likewise. A percentage is null where the mean size is within the margin. Agreement between methods doesn't show that they're right.", "quantities": [{"quantity": "the reaction energy, in eV", "methods_and_checks": ["Plane-wave PAW DFT on slabs in the DFT code, with no zero-point terms. A learned potential proposed the structures, r²SCAN+rVV10 converged them, and any other method is a single point on those. This sort of step missed our check against measurements. Against a barrier that we estimated from the measured lifetime of SiH₃ on Si(001) and an assumed prefactor, with zero-point terms added and the lowest of our mechanisms, r²SCAN+rVV10 was 0.34 eV too low (36% of its size). On the same structures the error was 0.34 eV (37%) in HSE06-D3(BJ), 0.53 eV (56%) in rev-vdW-DF2, 0.40 eV (43%) in RPBE. RPBE has no dispersion term, so can put a state that dispersion binds, as it does a large adsorbed molecule, far too high. The methods' agreement is therefore also counted without it."], "members": [{"member": "Ge, at the two atoms of one dimer (Ge–AsH₂ and Ge–H)", "note": "Its own record lists a doubt.", "r²SCAN+rVV10": -0.29, "HSE06-D3(BJ)": -0.2, "rev-vdW-DF2": -0.16, "RPBE": -0.11}, {"member": "Si, at the two atoms of one dimer (Si–AsH₂ and Si–H)", "note": "Its own record lists a doubt. In one of its states a bare dimer is flat, and the methods disagree on what that costs.", "r²SCAN+rVV10": -0.9, "HSE06-D3(BJ)": -0.82, "rev-vdW-DF2": -0.81, "RPBE": -0.76}], "agreement": {"margin": 0.03, "all methods but RPBE": {"on_each_member's_sign": {"agree": 2, "disagree": 0}, "on_each_pair's_order": {"agree": 1, "disagree": 0}}, "all methods": {"on_each_member's_sign": {"agree": 2, "disagree": 0}, "on_each_pair's_order": {"agree": 1, "disagree": 0}}, "HSE06-D3(BJ) against r²SCAN+rVV10": {"on_each_member's_sign": {"agree": 2, "disagree": 0}, "on_each_pair's_order": {"agree": 1, "disagree": 0}, "mean_difference": 0.085, "mean_absolute_difference_as_percent_of_the_mean_size": 14.3, "mean_absolute_difference_in_changes_between_members_as_percent_of_their_mean_size": 1.6}, "rev-vdW-DF2 against r²SCAN+rVV10": {"on_each_member's_sign": {"agree": 2, "disagree": 0}, "on_each_pair's_order": {"agree": 1, "disagree": 0}, "mean_difference": 0.11, "mean_absolute_difference_as_percent_of_the_mean_size": 18.5, "mean_absolute_difference_in_changes_between_members_as_percent_of_their_mean_size": 6.6}, "RPBE against r²SCAN+rVV10": {"on_each_member's_sign": {"agree": 2, "disagree": 0}, "on_each_pair's_order": {"agree": 1, "disagree": 0}, "mean_difference": 0.16, "mean_absolute_difference_as_percent_of_the_mean_size": 26.9, "mean_absolute_difference_in_changes_between_members_as_percent_of_their_mean_size": 6.6}}}]}